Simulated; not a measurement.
{"series": "Ga adatoms on metals' bcc (211) faces", "what_changes": "the substrate's metal", "about": "These values are gathered from the members' own records, and the series may have further members that aren't given here. A pair of members is compared in the methods that have both. The methods disagree on it if two put it in opposite orders, each by more than any stated margin, and it's otherwise too close to tell if one is within that margin. Signs are counted likewise. A percentage is null where the mean size is within the margin. Agreement between methods doesn't show that they're right.", "quantities": [{"quantity": "barrier for hopping, in the easiest direction, in eV", "methods_and_checks": ["Plane-wave PAW in the DFT code. Sites and paths were searched on a learned potential that was corrected to each member's first method, and were converged in every semilocal one, while any hybrid's values are single points. A barrier for hopping is the highest saddle on the lowest route that was found from the adatom's lowest site to a copy of it, less that site's energy. On flat faces, mostly of metals, r²SCAN+rVV10's barriers have a median error of 26% against 87 measurements, which misses our mark of 20%."], "members": [{"member": "Mo(211)", "note": "Its own record lists a doubt.", "r²SCAN+rVV10": 0.405, "PBEsol": 0.379, "RPBE": 0.319}, {"member": "W(211)", "note": "Its own record lists a doubt.", "PBEsol": 0.377, "r²SCAN+rVV10": 0.399, "RPBE": 0.314}], "agreement": {"margin": 0.02, "all methods": {"on_each_member's_sign": {"agree": 2, "disagree": 0}, "on_each_pair's_order": {"agree": 0, "disagree": 0, "too_close_to_tell": 1}}, "PBEsol against r²SCAN+rVV10": {"on_each_member's_sign": {"agree": 2, "disagree": 0}, "on_each_pair's_order": {"agree": 0, "disagree": 0, "too_close_to_tell": 1}, "mean_difference": -0.024, "mean_absolute_difference_as_percent_of_the_mean_size": 6.0, "mean_absolute_difference_in_changes_between_members_as_percent_of_their_mean_size": null}, "RPBE against r²SCAN+rVV10": {"on_each_member's_sign": {"agree": 2, "disagree": 0}, "on_each_pair's_order": {"agree": 0, "disagree": 0, "too_close_to_tell": 1}, "mean_difference": -0.0855, "mean_absolute_difference_as_percent_of_the_mean_size": 21.3, "mean_absolute_difference_in_changes_between_members_as_percent_of_their_mean_size": null}}}, {"quantity": "barrier for hopping, in any other direction, in eV", "methods_and_checks": ["Plane-wave PAW in the DFT code. Sites and paths were searched on a learned potential that was corrected to each member's first method, and were converged in every semilocal one, while any hybrid's values are single points. A barrier for hopping is the highest saddle on the lowest route that was found from the adatom's lowest site to a copy of it, less that site's energy. On flat faces, mostly of metals, r²SCAN+rVV10's barriers have a median error of 26% against 87 measurements, which misses our mark of 20%."], "members": [{"member": "Mo(211)", "note": "Its own record lists a doubt.", "r²SCAN+rVV10": 1.594, "PBEsol": 1.543, "RPBE": 1.279}, {"member": "W(211)", "note": "Its own record lists a doubt.", "PBEsol": 1.42, "r²SCAN+rVV10": 1.463, "RPBE": 1.148}], "agreement": {"margin": 0.02, "all methods": {"on_each_member's_sign": {"agree": 2, "disagree": 0}, "on_each_pair's_order": {"agree": 1, "disagree": 0}}, "PBEsol against r²SCAN+rVV10": {"on_each_member's_sign": {"agree": 2, "disagree": 0}, "on_each_pair's_order": {"agree": 1, "disagree": 0}, "mean_difference": -0.047, "mean_absolute_difference_as_percent_of_the_mean_size": 3.1, "mean_absolute_difference_in_changes_between_members_as_percent_of_their_mean_size": 6.1}, "RPBE against r²SCAN+rVV10": {"on_each_member's_sign": {"agree": 2, "disagree": 0}, "on_each_pair's_order": {"agree": 1, "disagree": 0}, "mean_difference": -0.315, "mean_absolute_difference_as_percent_of_the_mean_size": 20.6, "mean_absolute_difference_in_changes_between_members_as_percent_of_their_mean_size": 0.0}}}, {"quantity": "adsorption energy, in eV", "methods_and_checks": ["Plane-wave PAW in the DFT code. Sites and paths were searched on a learned potential that was corrected to each member's first method, and were converged in every semilocal one, while any hybrid's values are single points. An adsorption energy is from the clean slab and the free atom, and is negative where the atom binds. Against 26 measured adsorption energies of metal atoms, nearly all on metals, r²SCAN+rVV10's median error is 26% (0.53 eV; always guessing the measured median gives 15%), and it binds too strongly in 21. That misses our mark of 10%."], "members": [{"member": "Mo(211)", "note": "Its own record lists a doubt.", "r²SCAN+rVV10": -4.389, "PBEsol": -4.392, "RPBE": -3.475}, {"member": "W(211)", "note": "Its own record lists a doubt.", "PBEsol": -4.454, "r²SCAN+rVV10": -4.477, "RPBE": -3.542}], "agreement": {"margin": 0.02, "all methods": {"on_each_member's_sign": {"agree": 2, "disagree": 0}, "on_each_pair's_order": {"agree": 1, "disagree": 0}}, "PBEsol against r²SCAN+rVV10": {"on_each_member's_sign": {"agree": 2, "disagree": 0}, "on_each_pair's_order": {"agree": 1, "disagree": 0}, "mean_difference": 0.01, "mean_absolute_difference_as_percent_of_the_mean_size": 0.3, "mean_absolute_difference_in_changes_between_members_as_percent_of_their_mean_size": 29.5}, "RPBE against r²SCAN+rVV10": {"on_each_member's_sign": {"agree": 2, "disagree": 0}, "on_each_pair's_order": {"agree": 1, "disagree": 0}, "mean_difference": 0.925, "mean_absolute_difference_as_percent_of_the_mean_size": 20.9, "mean_absolute_difference_in_changes_between_members_as_percent_of_their_mean_size": 23.9}}}]}